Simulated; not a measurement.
{"formula": "CuGaO2", "space_group": "R-3m", "property": "relaxed structure and ground state", "method": {"name": "optB88-vdW", "program": "VASP 6.6.1", "in_general": "The crystal is relaxed with density functional theory in VASP, a plane-wave PAW code, using optB88-vdW, a nonlocal van der Waals functional, with spin. DFT starts from a learned potential's guess (PET-MAD or PET-OMat) where that lies near the starting structure, and from the starting structure too where the guess goes far. A few collinear magnetic orders are tried wherever a moment survives, and the relaxation keeps the starting symmetry unless such an order lowers it. All this is at 0 K, for perfectly ordered crystals, without zero-point energy, spin–orbit coupling or a Hubbard U. VASP gives the energies, forces and stresses, and our own optimiser moves the atoms and the cell, with the stress corrected for the finite cutoff."}, "values": {"volume_Å3_per_atom": 11.29, "density_g_per_cm3": 6.07, "formation_energy_eV_per_atom": -1.493, "band_gap_eV": 0.88, "least_direct_gap_eV": 1.6, "magnetic_order": "none"}, "structure": {"cell": {"a": 3.007, "c": 17.308}, "sites": [["Cu", "3a", 0, 0, 0], ["Ga", "3b", 0, 0, 0.5], ["O", "6c", 0, 0, 0.1078]], "relaxed_in": "optB88-vdW", "starting_structure": "a calculated one from the Materials Project", "before_relaxation": {"space_group": "R-3m", "cell": {"a": 2.971, "c": 17.187}, "sites": [["Cu", "3a", 0, 0, 0], ["Ga", "3b", 0, 0, 0.5], ["O", "6c", 0, 0, 0.1078]]}}, "notes_on_the_results": {"notes": ["Relaxed CuGaO₂: space group R-3m, 4 atoms in the primitive cell, 11.29 Å³ per atom, 6.07 g/cm³", "Neighbours: Cu has 2 O at 1.87 Å (180° apart). Ga has 6 O at 2.01 Å [GaO₆ octahedron, angles 83 to 97°]. O has 1 Cu at 1.87 Å and 3 Ga at 2.01 Å. The shortest Cu–Cu distance is 3.01 Å, Ga–Ga 3.01 Å and Cu–Ga 3.37 Å.", "Formation energy: −1.493 eV per atom, from fcc Cu (space group Fm-3m), α-Ga (space group Cmce) and O₂ molecules.", "Magnetism: no moments. No lower state came from starting with parallel or opposed spins.", "Band gap (optB88-vdW): 0.88 eV, indirect, from a point near k = (0.11, 0.44, 1) to Γ. The least direct gap is 1.60 eV, at Γ. Here k is in the reciprocal axes of the conventional cell."]}, "run_times": {"this_calculation": ["The learned potential PET-MAD, first guess at the structure, which DFT may not use (4 atoms): 10 s on 4 vCPUs (AMD EPYC).", "VASP, optB88-vdW single point, 4 runs: from 13 s (4 atoms, 256 k-points, light settings) to 60 s (8 atoms, 128 k-points, spin-polarised, light settings) on 16 vCPUs, summing to 1.8 min.", "The learned potential PET-OMat, finite-difference Hessian to precondition DFT's relaxation (4 atoms): 10 s on 4 vCPUs (AMD EPYC).", "VASP, optB88-vdW relaxation (4 atoms, 256 k-points, 3 steps): 44 s on 16 vCPUs (Intel Xeon).", "VASP, optB88-vdW single point with band energies (4 atoms, 400 k-points, bands at 341 k-points): 42 s on 16 vCPUs (Intel Xeon).", "Together these used 53 vCPU-minutes."]}}